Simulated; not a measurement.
{"formula": "Ta3Sb", "space_group": "Pm-3n", "property": "plasma frequency and Fermi velocity", "method": {"name": "r²SCAN", "program": "The DFT code and BoltzTraP2 26.3.1", "known_error": "In our tests on 28 metals, its plasma frequencies missed the measured ones by 13% in the median and were mostly too high, most of all in the magnets Fe and FeSn, at 1.7 and 2.6 times the measured."}, "notes": ["BoltzTraP2 interpolated the bands from 385 irreducible k-points. The sums over the Fermi surface are at 300 K, without spin–orbit coupling. The plasma frequency is Drude's, unscreened. All electrons are taken to have one mean free path λ, which isn't calculated. Correlations that make electrons heavier are left out."], "structure": {"cell": {"a": 5.27}, "sites": [["Ta", "6c", 0.25, 0, 0.5], ["Sb", "2a", 0, 0, 0]], "relaxed_in": "r²SCAN", "starting_structure": "a measured one from the Crystallography Open Database"}, "values": {"plasma_frequency_eV": 2.5, "rms_fermi_velocity_1e5_m_per_s": 3.89, "resistivity_times_mean_free_path_1e-16_ohm_m2": 31.7}, "ground_state": {"method": "r²SCAN", "program": "dft", "energy_above_hull_meV_per_atom": 0, "magnetic_order": "none"}, "run_times": {"this_property": ["r²SCAN single point with band energies, 3 runs (8 atoms, 500 k-points): from 5 s (bands at 28 k-points) to 12 s (bands at 146 k-points) on 4 vCPUs (AMD EPYC), summing to 25 s.", "r²SCAN single point with band energies, 4 runs (8 atoms, 500 k-points): from 6 s to 17 s (both of those: bands at 320 k-points) on 16 vCPUs, summing to 50 s.", "BoltzTraP2, band interpolation and Boltzmann transport, 4 runs (8 atoms): from 4 s (9 bands, 28 irreducible k-points) to 6 s (10 bands, 385 irreducible k-points) on 4 vCPUs (AMD EPYC), summing to 20 s.", "Together these used 16 vCPU-minutes."]}}